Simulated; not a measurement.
{"formula": "Bi2Pt2O7", "space_group": "Fd-3m", "property": "point defect", "of": {"defect": "interstitial O"}, "method": {"name": "r²SCAN supercell at one k-point, searched from several starting structures in PBEsol, corrected for its size, and set against HSE06's band edges", "program": "VASP 6.6.1, with our DFT code for the band edges and the permittivity, and pydefect 0.10.1 for the correction"}, "notes": ["Charges from 0 to −2 were calculated, in a supercell of 88 atoms whose images lie 10.4 Å apart. There, at one mean-value k-point, away from Γ, VASP relaxed ten defect structures with PBEsol, and then, with r²SCAN, the best at each charge that the defect held. A relaxation stops, often at its first step in the second functional, once it is predicted to gain under 4 meV more in the first or 8 meV in the second, and that gain is counted. One that runs out of steps may have up to 50 meV left. The size correction (after Kumagai and Oba) uses a static permittivity of 34.", "By these energies the crystal can't form from O₂ at 1000 K and 1 bar (−1.10 eV for O), so, of the growths that its competing phases allow, the one that needs the least of that gas is taken, whether or not it is the best. These energies put the crystal 11 meV per atom above its competing phases of other formulas, which is within the functional's error, so it is taken as level with them, which narrows the chemical potentials' range or fixes them. From its element at 0 K, whatever else that would form, it costs 1.08 eV less.", "Only its likeliest places were calculated, so a lower one may have been missed. Only the nearest neighbours are listed, so longer bonds may be left out.", "The remaining notes are on the crystal's structure and ground state.", "The ground state's two gaps alone don't show whether spin–orbit coupling has inverted the bands.", "With spin–orbit coupling a gap in r²SCAN is usually too narrow, unless the bands are inverted, so it needn't be nearer the real one than the gap without."], "caution": "Some of these results are doubtful; see the notes after them.", "values": {"host_band_gap_eV": 2.09, "stable_charges": [-1, -2], "further_charges_may_be_stable": true, "transition_levels": [{"charges": "-1/-2", "above_valence_band_eV": null, "below_conduction_band_eV": null}], "formation_energy_with_fermi_level_at_valence_band_top_eV": {"-1": null, "-2": 4.41}, "formation_energy_with_fermi_level_in_mid_gap_eV": 2.32, "growth_for_these_energies": {"chemical_potentials_from_elements_at_0_K_eV": {"O": -1.08}, "in_equilibrium_with": ["the phases into which the crystal would decompose, in its place", "solid Bi₂O₃ from the Materials Project", "solid BiPt₂O₄ from our own calculations", "solid Bi₃Pt₃O₁₁ from the Materials Project"]}}, "structure": {"origin_choice": 2, "cell": {"a": 10.423}, "sites": [["Bi", "16c", 0, 0, 0], ["Pt", "16d", 0.5, 0.5, 0.5], ["O", "8a", 0.125, 0.125, 0.125], ["O", "48f", 0.4183, 0.125, 0.125]], "relaxed_in": "r²SCAN", "starting_structure": "a calculated one from the Materials Project"}, "ground_state": {"method": "r²SCAN", "program": "our DFT code", "energy_above_hull_meV_per_atom": 11, "magnetic_order": "none"}, "notes_on_the_results": {"notes": ["Aligned by the mean electrostatic potential, HSE06's valence-band top lies 0.71 eV below r²SCAN's, and its conduction-band bottom 0.39 eV above r²SCAN's, whose gap is 0.99 eV with the supercell's settings. These values leave out spin–orbit coupling, which narrows the ground state's gap by 0.25 eV. Unless it is said below, a deep level stays put while those edges move, so its depth changes by that edge's shift.", "The level (−1/−2) isn't settled: at a charge of −1, the search for a trapped hole found only one that has at most a quarter of its orbital on any one atom, and whose depth this method can't give. It isn't known whether the defect can turn positive.", "At a charge of −2, it has 3 Bi at 2.19 Å and 7 O at 2.33 to 2.55 Å.", "At a charge of 0 it or the atoms near it can rearrange, but the best such structure that was found misses being stable by 0.42 eV where it comes nearest: it has 1 O at 1.46 Å, and one O atom has moved 0.7 Å away from it.", "These further numbers aren't settled. At a charge of −1 the search for a trapped hole found one that is bound by 0.21 eV, but only 15% of it lies on its leading atom. The distortion that traps the hole costs 0.40 eV, so that its light would peak at 1.49 eV.", "Whether a charge more positive than −1 is stable isn't known, since that turns on an energy that this method can't give.", "These numbers aren't settled, and are only for information. With the Fermi level at the valence-band top, the formation energy came out at 4.31 eV or less at a charge of 0 and 4.33 eV or less at −1. A bound isn't a run's energy, but that of the next charge with a weakly bound carrier added.", "The remaining notes are on the crystal's structure and ground state.", "In our tests on compounds of Rh, Ir, Pd, Pt or Au with oxygen or a halogen, so narrow a gap in r²SCAN was typically 45 to 65% narrower than HSE06's, which may itself be too wide."], "on_the_method": {"known_error": "This sort of defect wasn't checked systematically, but donors' levels deeper than 0.1 eV were 0.4 eV from measured ones on average, and anion vacancies' 0.6 eV; formation energies were 0.5 eV off for Schottky and Frenkel pairs, nearly all in halides, and a like calculation of neutral oxygen vacancies was 0.8 eV off."}}, "run_times": {"this_property": ["Our DFT code, HSE06 single point (22 atoms, 4×4×4 k-mesh): 23 s on 16 vCPUs (AMD EPYC).", "Our DFT code, r²SCAN single point with band energies (22 atoms, 4×4×4 k-mesh, bands at 4 k-points): 14 s on 4 vCPUs (Intel Xeon).", "Our DFT code, r²SCAN DFPT Γ-point phonons, permittivity and Born charges with their ground state (22 atoms, 5×5×5 k-mesh, further k-points of its own for the field's response): 86 s on 16 vCPUs (AMD EPYC).", "Our DFT code, r²SCAN DFPT Γ-point phonons with their ground state (22 atoms, 7×7×7 k-mesh): 2.9 min on 16 vCPUs (AMD EPYC).", "pydefect, finite-size charge corrections, 13 runs: 1 to 6 s each on 4 vCPUs (AMD EPYC), summing to 33 s.", "Its runs, timed or not, include those on the perfect crystal, and any on an element, but not those behind its hull of competing phases."]}}